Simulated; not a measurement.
{"formula": "MnP4", "space_group": "Cc", "property": "point defect", "of": {"defect": "As on P's site", "site": ["P", "4a", 0.1951, 0.2467, 0.4405]}, "method": {"name": "r²SCAN supercell at one k-point, searched from several starting structures in PBEsol, corrected for its size, and set against HSE06's band edges", "program": "VASP 6.6.1, with our DFT code for the band edges and the permittivity, our DFT code for the search for higher spins, and pydefect 0.10.1 for the correction", "known_error": "This sort of defect wasn't checked systematically, but donors' levels deeper than 0.1 eV were 0.4 eV from measured ones on average, and anion vacancies' 0.6 eV; formation energies were 0.5 eV off for Schottky and Frenkel pairs, nearly all in halides, and a like calculation of neutral oxygen vacancies was 0.8 eV off."}, "caution": "Some of these results are doubtful; see the notes after them.", "structure": {"cell": {"a": 5.096, "b": 10.503, "c": 10.859, "beta": 93.82}, "sites": [["Mn", "4a", 0, 0.1, 0], ["Mn", "4a", 0.2184, 0.2278, 0.2217], ["P", "4a", 0.0186, 0.1156, 0.7875], ["P", "4a", 0.0303, 0.4183, 0.7624], ["P", "4a", 0.1873, 0.4498, 0.9573], ["P", "4a", 0.1951, 0.2467, 0.4405], ["P", "4a", 0.2885, 0.0555, 0.5215], ["P", "4a", 0.3033, 0.2533, 0.021], ["P", "4a", 0.4135, 0.1199, 0.7113], ["P", "4a", 0.425, 0.4276, 0.6966]], "relaxed_in": "r²SCAN", "starting_structure": "a calculated one from the Materials Project"}, "values": {"host_band_gap_eV": 1.72, "stable_charges": [0, -1, -2], "transition_levels": [{"charges": "0/-1", "above_valence_band_eV": 1.32, "below_conduction_band_eV": 0.4}, {"charges": "-1/-2", "above_valence_band_eV": 1.44, "below_conduction_band_eV": 0.28}], "formation_energy_with_fermi_level_at_valence_band_top_eV": {"0": 0.27, "-1": 1.6, "-2": 3.03}, "formation_energy_with_fermi_level_in_mid_gap_eV": 0.27, "growth_for_these_energies": {"favours_the_defect": "most", "chemical_potentials_from_elements_at_0_K_eV": {"As": 0.0, "P": -0.2}, "in_equilibrium_with": ["elemental As", "solid MnP from the Materials Project"]}, "unpaired_electrons": {"0": 0, "-1": 1, "-2": 2}, "capture_of_a_carrier": {"charge_before": -1, "captures": "hole", "zero_phonon_line_eV": 1.32, "relaxation_energy_eV": 0.38, "mean_phonon_energy_meV": 38, "huang_rhys_factor": null, "classical_barrier_to_nonradiative_capture_eV": null, "emission_peak_if_radiative_eV": 0.95, "emission_width_at_300_K_eV": 0.36}}, "ground_state": {"method": "r²SCAN", "program": "our DFT code", "energy_above_hull_meV_per_atom": 0, "magnetic_order": "none"}, "notes_on_the_results": {"notes": ["Charges from +2 to −2 were calculated, in a supercell of 80 atoms whose images lie 10.2 Å apart. There, at one mean-value k-point, away from Γ, VASP relaxed 17 defect structures with PBEsol, and then, with r²SCAN, the best at each charge that the defect held. A relaxation stops, often at its first step in the second functional, once it is predicted to gain under 4 meV more in the first or 8 meV in the second, and that gain is counted. One that runs out of steps may have up to 50 meV left. The size correction (after Kumagai and Oba) uses a static permittivity of 20 to 23 by axis. Of three sites it is on the one that is lowest at a charge of 0, by 0.19 and 0.26 eV in PBEsol. Its other charges were started only there, and on another site its levels may differ. Of the eight sites that P has, only three were calculated.", "Aligned by the mean electrostatic potential, HSE06's valence-band top lies 0.72 eV below r²SCAN's, and its conduction-band bottom 0.25 eV above r²SCAN's, whose gap is 0.75 eV with the supercell's settings. Unless it is said below, a deep level stays put while those edges move, so its depth changes by that edge's shift.", "At a charge of 0, it has 2 P at 2.31 Å and 2 Mn at 2.36 to 2.45 Å, where P had 2 P at 2.23 Å and 2 Mn at 2.30 to 2.39 Å. At a charge of −1, with one unpaired electron and 82% of the atoms' spin on two Mn, it has 2 P at 2.31 Å and 2 Mn at 2.35 to 2.45 Å, where P had 2 P at 2.23 Å and 2 Mn at 2.30 to 2.39 Å. At a charge of −2, with two unpaired electrons and 84% of the atoms' spin on four Mn, it has 2 P at 2.32 Å and 2 Mn at 2.34 to 2.45 Å, where P had 2 P at 2.23 Å and 2 Mn at 2.30 to 2.39 Å.", "Where a closed shell's last filled and first empty orbitals lay close in energy and were at least partly localised, our DFT code relaxed it in r²SCAN both without spin and as a triplet. For the charge of −2, where they lay 0.31 eV apart, the triplet was then relaxed in VASP too, and there it lies 0.25 eV lower than the closed shell, and so takes its place. No state with opposed spins and no net moment was sought.", "At a charge of −1 the defect can capture a hole from the valence-band top, which frees 1.32 eV. The atoms then move, by 1.7 amu^½ Å in mass-weighted distance, and give 0.38 eV to phonons, so the emission peaks at 0.95 eV. By the forces that set off that motion, the phonons' mean energy is 38 meV. That makes the band 0.28 eV wide at half its height in the cold, and 0.36 eV at 300 K. The classical barrier to capture and the Huang–Rhys factor are too sensitive to the small forces that were left on the initial structure to be given. Any error in HSE06's gap passes into these energies. Stiff modes rule the phonons' mean energy, so a Huang–Rhys factor made from it would be a lower bound. In our tests in GaN, this method's emission peaks were 0.15 to 0.9 eV too low.", "That near the conduction-band bottom, and at so high a charge, (−1/−2) may not lie in the gap at all, given the error of the correction for the cell's size.", "With the Fermi level less than 0.20 eV below the conduction-band bottom its energy is below zero, so it would form until it had pushed the Fermi level back.", "The charge −1 is stable by only 0.06 eV, which is within this method's error, so it may not be stable at all. Each charge's spin was chosen at a k-point that splits degenerate levels, and in PBEsol unless another came close there or a triplet was run as above, so a higher one may be the true one. An electron that might trap itself beside it wasn't sought. Only the nearest neighbours are listed, so longer bonds may be left out.", "Another form of this crystal is 1 meV per atom lower, so this one may be unstable to a distortion that this supercell can't hold.", "The remaining notes are on the crystal's structure and ground state.", "At its size, the gap in r²SCAN is typically 20 to 40% too narrow, by our tests, and can be under half the real one."]}, "run_times": {"this_property": ["Our DFT code, r²SCAN single point (20 atoms, 40 k-points): 15 s on 4 vCPUs (Intel Xeon 6975P-C).", "Our DFT code, HSE06 single point with band energies (20 atoms, 75 k-points, bands at 4 k-points): 14 min on 16 vCPUs (Intel Xeon).", "Our DFT code, r²SCAN single point with band energies (20 atoms, 75 k-points, bands at 4 k-points): 18 s on 4 vCPUs (Intel Xeon 6975P-C).", "Our DFT code, r²SCAN DFPT Γ-point phonons, permittivity and Born charges with their ground state (20 atoms, 144 k-points, further k-points of its own for the field's response): 8 s on one H100 GPU.", "pydefect, finite-size charge corrections, 17 runs: 2 to 5 s each on 4 vCPUs, summing to 45 s.", "Our DFT code, r²SCAN relaxation of a supercell's atoms, to compare its spins, 2 runs (80 atoms, 1 k-point): 76 s (3 steps) and 23 min (spin-polarised, 5 steps) on 4 vCPUs (Intel Xeon).", "Its runs, timed or not, include those on the perfect crystal, and any on an element, but not those behind its hull of competing phases."]}}